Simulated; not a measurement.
{"material": "amorphous Si₆₅Ca₂₄Al₁₁ oxynitride with 37% N", "family": "silicate glasses and oxynitrides", "design": {"base": "Si", "second": "Al", "second_percent": 11, "third": "Ca", "third_percent": 24, "fourth": null, "fourth_percent": 0, "nitrogen": 37}, "nominal_atomic_percent": {"Al": 4.51, "Ca": 9.84, "N": 21.83, "O": 37.17, "Si": 26.65}, "method": "One cell of this glass, which learned potentials quenched from the melt and DFT then relaxed. One cell's values scatter about the glass's. Springs kept the hot anions from pairing. So fast a quench leaves more disorder than a real glass has, and the composition may really crystallise or unmix. VASP then calculated the cells in r²SCAN+rVV10 at one k-point, without spin. A learned potential proposes how the ions follow a strain or a field, and directions in which it slides are pinned. That can leave one cell's modulus a fifth too high. The moduli are Voigt's averages, an upper bound. Neighbours are counted within 1.32 times the cation's usual distance to its three nearest anions, and their means are over the cations. The mean bond length averages each kind of bond's median. The formation energy is from the elements' crystals and molecules, with no correction. The electrons' responses are plain r²SCAN's. The spectrum is of independent electrons on a finer mesh, with the empty bands raised by HSE06's shift. Tauc's line is fitted where α is 30,000 to 200,000 per cm, and no gap is given where it ends well below the cells' lowest transitions. The index is at 633 nm, from ε∞ in a finite field, with that spectrum's dispersion.", "check_against_measurements": {"summary": "Against measurements on dense films and bulk glasses of oxides and oxynitrides, this method's mean error, and its root-mean-square error in a change, were: density 1% low and 5% (45 cases); Young's modulus 18% low and 21% (29 cases); index 1% high and 3% (34 cases); dielectric constant κ 3% low and 37% (76 cases); Tauc gap 13% low and 23% (31 cases, and 1 with no value). Over amorphous materials of all sorts, they were 1% high and 2% for 50 bond lengths, and 1% high and 13% for 53 coordination numbers. No formation energy or thermal conductivity was compared.", "properties": {"density": {"bar": "met", "least_change_taken_as_resolved": "12%"}, "Young's modulus": {"bar": "missed, with an error in a change of 21% (23% among films), against a bar of 11% and 64% for predicting no change", "least_change_taken_as_resolved": "26%"}, "refractive index": {"bar": "missed, with an error in a change of 4.1% among films, against a bar of 3.5% and 19% for predicting no change", "least_change_taken_as_resolved": "7%"}, "dielectric constant κ": {"bar": "missed, with an error in a change of 37% (45% among films), against a bar of 15% and 90% for predicting no change", "least_change_taken_as_resolved": "57%"}, "Tauc gap": {"bar": "missed, with an error in a change of 23%, against a bar of 9% and 39% for predicting no change", "least_change_taken_as_resolved": "26%"}, "mean bond length": {"bar": "missed, with an error in a change of 2.7% among films, against a bar of 2% and 22% for predicting no change", "least_change_taken_as_resolved": "4%"}, "mean coordination number": {"bar": "missed, with an error in a change of 13% (15% among films), against a bar of 10% and 69% for predicting no change", "least_change_taken_as_resolved": "17%"}}}, "atoms_in_the_cell": {"Al": 4, "Ca": 10, "N": 22, "O": 37, "Si": 27}, "density_g_per_cm3": 2.865, "youngs_modulus_gpa": 126.681, "mean_coordination": 4.585, "mean_bond_length_angstrom": 1.978, "formation_energy_ev_per_atom": -2.381, "static_dielectric_constant": 8.545, "refractive_index": 1.766, "tauc_gap_ev": 5.312, "bulk_modulus_gpa": 90.486, "shear_modulus_gpa": 50.006, "electronic_dielectric_constant": 3.055, "hse06_gap_between_levels_at_gamma_ev": 4.678, "failures": [], "structure_from_the_learned_potential": {"cubic_cell_side_angstrom": 10.813, "positions_angstrom": {"Al": [[5.077, 1.432, 8.028], [10.485, 6.272, 3.968], [3.318, 10.521, 5.796], [8.004, 2.887, 7.265]], "Ca": [[5.676, 6.489, 0.534], [4.56, 9.643, 10.232], [10.116, 0.945, 2.703], [5.245, 8.129, 3.955], [0.053, 1.693, 7.072], [1.226, 8.745, 0.857], [8.309, 0.23, 10.192], [0.77, 8.077, 7.463], [2.943, 5.402, 4.594], [4.948, 6.056, 7.414]], "N": [[8.902, 5.002, 1.525], [10.355, 7.067, 0.125], [9.485, 5.145, 4.978], [0.67, 4.488, 0.546], [6.953, 4.002, 4.929], [8.81, 2.809, 3.164], [1.816, 9.397, 5.661], [9.291, 4.536, 9.835], [3.483, 1.256, 6.936], [8.195, 4.757, 7.401], [9.563, 9.5, 1.339], [9.613, 9.484, 4.462], [0.489, 2.629, 9.241], [1.465, 1.546, 2.244], [0.558, 0.952, 4.794], [10.251, 10.083, 6.851], [6.358, 2.236, 7.039], [8.902, 7.512, 6.887], [2.162, 5.004, 9.198], [8.643, 8.896, 9.47], [6.656, 6.152, 2.867], [3.269, 0.344, 4.065]], "O": [[5.203, 8.484, 1.465], [7.474, 6.543, 9.235], [8.744, 2.111, 8.731], [2.782, 4.33, 2.21], [4.883, 4.304, 3.379], [4.182, 2.012, 2.072], [1.103, 8.889, 3.02], [9.415, 2.318, 0.528], [2.026, 7.946, 9.417], [5.278, 2.011, 9.728], [2.529, 6.475, 0.732], [5.299, 6.17, 5.166], [9.246, 7.245, 3.04], [9.068, 2.604, 5.897], [6.523, 4.297, 9.513], [2.906, 10.79, 0.398], [0.936, 5.81, 2.89], [6.555, 10.392, 0.416], [7.467, 9.849, 6.281], [5.591, 10.544, 8.265], [7.427, 9.127, 2.893], [4.82, 9.492, 5.975], [0.087, 5.622, 7.342], [7.818, 7.404, 0.887], [5.558, 10.647, 2.829], [7.044, 2.873, 0.902], [2.51, 2.778, 4.607], [4.385, 3.709, 6.064], [4.323, 6.745, 9.582], [4.897, 4.145, 0.658], [1.821, 3.561, 6.886], [2.656, 2.665, 10.811], [2.68, 6.068, 6.829], [0.696, 7.175, 5.041], [3.161, 7.517, 4.012], [5.496, 1.836, 4.438], [6.368, 8.149, 7.783]], "Si": [[6.044, 9.579, 7.033], [9.357, 5.746, 6.595], [0.272, 10.21, 5.334], [2.557, 1.397, 1.031], [9.088, 8.946, 2.903], [8.991, 9.22, 6.109], [7.92, 5.013, 9.017], [5.833, 2.903, 5.611], [1.513, 3.634, 10.104], [5.937, 3.2, 10.567], [6.093, 5.22, 4.112], [1.678, 5.327, 1.58], [1.647, 5.069, 7.554], [8.507, 3.306, 1.621], [9.769, 2.898, 9.783], [8.654, 3.615, 4.637], [10.061, 5.437, 0.267], [8.106, 6.357, 2.142], [1.898, 1.368, 3.862], [9.131, 8.231, 0.161], [1.775, 8.262, 4.333], [6.296, 9.644, 1.785], [4.636, 0.98, 3.406], [4.227, 3.686, 2.065], [2.729, 6.562, 9.861], [3.053, 2.707, 6.169], [7.949, 7.855, 8.364]]}}, "structure_relaxed_by_dft": {"cubic_cell_side_angstrom": 10.79, "positions_angstrom": {"Al": [[5.047, 1.426, 8.018], [10.468, 6.255, 3.962], [3.298, 10.498, 5.778], [7.981, 2.87, 7.254]], "Ca": [[5.677, 6.469, 0.522], [4.53, 9.567, 10.192], [10.098, 0.932, 2.68], [5.235, 8.113, 3.948], [0.05, 1.688, 7.058], [1.239, 8.744, 0.86], [8.275, 0.238, 10.157], [0.781, 8.055, 7.435], [2.951, 5.387, 4.587], [4.949, 6.033, 7.406]], "N": [[8.888, 4.989, 1.529], [10.337, 7.057, 0.128], [9.467, 5.128, 4.967], [0.674, 4.477, 0.54], [6.943, 3.987, 4.921], [8.792, 2.785, 3.162], [1.802, 9.38, 5.644], [9.27, 4.526, 9.816], [3.461, 1.252, 6.915], [8.165, 4.75, 7.381], [9.543, 9.493, 1.333], [9.59, 9.469, 4.456], [0.496, 2.624, 9.214], [1.46, 1.542, 2.226], [0.555, 0.96, 4.777], [10.227, 10.071, 6.836], [6.338, 2.217, 7.027], [8.876, 7.501, 6.868], [2.173, 4.997, 9.169], [8.618, 8.886, 9.45], [6.641, 6.147, 2.868], [3.252, 0.335, 4.045]], "O": [[5.181, 8.452, 1.462], [7.461, 6.535, 9.225], [8.721, 2.105, 8.718], [2.775, 4.316, 2.223], [4.877, 4.292, 3.385], [4.176, 2.0, 2.063], [1.089, 8.874, 3.014], [9.401, 2.31, 0.53], [2.033, 7.939, 9.399], [5.254, 2.005, 9.716], [2.542, 6.45, 0.728], [5.291, 6.163, 5.166], [9.237, 7.232, 3.034], [9.054, 2.595, 5.894], [6.506, 4.295, 9.504], [2.905, 10.755, 0.387], [0.937, 5.811, 2.882], [6.528, 10.363, 0.403], [7.444, 9.827, 6.27], [5.562, 10.515, 8.253], [7.412, 9.09, 2.881], [4.798, 9.471, 5.958], [0.082, 5.62, 7.336], [7.803, 7.392, 0.889], [5.557, 10.616, 2.83], [7.029, 2.86, 0.906], [2.51, 2.78, 4.583], [4.373, 3.711, 6.056], [4.329, 6.745, 9.557], [4.888, 4.142, 0.665], [1.806, 3.57, 6.849], [2.667, 2.664, 10.785], [2.671, 6.083, 6.815], [0.692, 7.164, 5.041], [3.156, 7.499, 3.999], [5.481, 1.832, 4.424], [6.342, 8.126, 7.769]], "Si": [[6.021, 9.558, 7.019], [9.329, 5.733, 6.58], [0.265, 10.198, 5.319], [2.56, 1.389, 1.019], [9.074, 8.931, 2.897], [8.971, 9.2, 6.097], [7.902, 5.005, 8.997], [5.82, 2.891, 5.603], [1.521, 3.626, 10.076], [5.92, 3.191, 10.55], [6.087, 5.209, 4.113], [1.678, 5.31, 1.578], [1.643, 5.069, 7.534], [8.492, 3.295, 1.623], [9.753, 2.892, 9.763], [8.641, 3.599, 4.63], [10.044, 5.429, 0.264], [8.093, 6.344, 2.144], [1.892, 1.372, 3.844], [9.113, 8.222, 0.16], [1.77, 8.246, 4.325], [6.279, 9.614, 1.776], [4.626, 0.966, 3.398], [4.219, 3.674, 2.072], [2.735, 6.547, 9.836], [3.041, 2.702, 6.151], [7.927, 7.844, 8.348]]}}, "run_times": ["melt and quench on the learned potential PET-MAD-S 1.6 (with VASP's single points, to correct its pressure), 6 runs (97 to 105 atoms): 6,339 to 7,183 s each on 4 vCPUs (AMD EPYC).", "r²SCAN+rVV10 relaxation in VASP, 6 runs (97 to 105 atoms): 222 to 862 s each on 16 vCPUs (AMD EPYC).", "r²SCAN response to a field in VASP, 4 runs (97 to 100 atoms): 1,238 to 1,525 s each on 16 vCPUs (AMD EPYC).", "r²SCAN+rVV10 force constants in VASP, 4 runs (97 to 100 atoms): 597 to 693 s each on 16 vCPUs (AMD EPYC).", "r²SCAN+rVV10 elastic constants in VASP, 6 runs (97 to 105 atoms): 433 to 1,374 s each on 16 vCPUs (AMD EPYC, Intel Xeon).", "HSE06 levels in VASP, 4 runs (97 to 100 atoms): 111 to 212 s each on 16 vCPUs (AMD EPYC).", "r²SCAN optical spectrum in VASP, 4 runs (97 to 100 atoms): 515 to 1,056 s each on 16 vCPUs (AMD EPYC, Intel Xeon)."]}